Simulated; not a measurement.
{"formula": "Sr3Co2O4Cl2", "space_group": "I4/mmm", "property": "infrared spectrum", "method": {"name": "r²SCAN+U (U = 2.3 eV on Co), from the harmonic vibrations at Γ and the Born charges, with those charges from Berry phases, and with the electronic permittivity in HSE06", "program": "dft", "known_error": "In our tests of r²SCAN on 200 measured infrared and Raman lines of 41 crystals, half of the frequencies were within 1.6% and nine in ten within 7%, soft ones worst, but no intensity was compared with a measurement; none of those tests was on a magnet."}, "notes": ["By symmetry, the optical modes are 4A1g + B1g + 5Eg, seen in Raman spectra alone; 4A2u + 5Eu, seen in infrared spectra alone; and B2u, seen in neither.", "Only a few kinds of bond are examined in naming a mode's motion, so it may also stretch others.", "The magnetic order has less symmetry than the atoms, and the modes are averaged over its domains, so any splitting that it causes is left out.", "The lines are at their harmonic, transverse frequencies. Stability away from Γ wasn't calculated. Intensities are areas, averaged over directions and for a mole of the formula as it's written. A relative one has the largest as 100, and is null where symmetry forbids the line. Brackets give the direction of the field that is absorbed. Only the main shares of the kinetic energy are given.", "The remaining notes are on the crystal's structure and ground state.", "In our tests on oxides, the gap in r²SCAN with a U missed measured ones by 0.5 eV on average, and was about as often too wide as too narrow.", "r²SCAN+U can choose the wrong magnetic order, or give one to a crystal that really has none."], "caution": "Some of these results are doubtful; see the notes after them.", "values": {"infrared_active_lines": 9, "strongest_line_cm-1": 310, "its_intensity_km_per_mol": 2555, "total_intensity_km_per_mol": 5664, "highest_polar_longitudinal_frequency_cm-1": 593, "lines": [{"frequency_cm-1": 68, "symmetry": "Eg", "relative_intensity": null, "raman_active": true, "kinetic_energy": "Sr 62%, Co 19%"}, {"frequency_cm-1": 97, "symmetry": "Eu (⊥ c)", "relative_intensity": 0, "raman_active": false, "kinetic_energy": "Sr 65%, Cl 26%"}, {"frequency_cm-1": 106, "symmetry": "A1g", "relative_intensity": null, "raman_active": true, "kinetic_energy": "Co 45%, Sr 33%"}, {"frequency_cm-1": 134, "symmetry": "A2u (∥ c)", "relative_intensity": 14, "raman_active": false, "kinetic_energy": "Cl 74%, Sr 25%"}, {"frequency_cm-1": 146, "symmetry": "Eu (⊥ c)", "relative_intensity": 5, "raman_active": false, "kinetic_energy": "Cl 57%, Sr 36%"}, {"frequency_cm-1": 151, "symmetry": "A1g", "relative_intensity": null, "raman_active": true, "kinetic_energy": "Co 50%, Sr 40%"}, {"frequency_cm-1": 152, "symmetry": "A2u (∥ c)", "relative_intensity": 2, "raman_active": false, "kinetic_energy": "Co 60%, Sr 37%"}, {"frequency_cm-1": 153, "symmetry": "Eg", "relative_intensity": null, "raman_active": true, "kinetic_energy": "Co 49%, Cl 25%"}, {"frequency_cm-1": 175, "symmetry": "Eg", "relative_intensity": null, "raman_active": true, "kinetic_energy": "Cl 65%, Sr 27%"}, {"frequency_cm-1": 177, "symmetry": "Eu (⊥ c)", "relative_intensity": 16, "raman_active": false, "kinetic_energy": "Sr 47%, Co 39%"}, {"frequency_cm-1": 195, "symmetry": "B2u", "relative_intensity": null, "raman_active": false, "kinetic_energy": "O 100%"}, {"frequency_cm-1": 209, "symmetry": "A1g", "relative_intensity": null, "raman_active": true, "kinetic_energy": "Cl 77%, Sr 21%"}, {"frequency_cm-1": 215, "symmetry": "A2u (∥ c)", "relative_intensity": 2, "raman_active": false, "kinetic_energy": "Sr 83%"}, {"frequency_cm-1": 251, "symmetry": "B1g", "relative_intensity": null, "raman_active": true, "kinetic_energy": "O 100%"}, {"frequency_cm-1": 310, "symmetry": "Eu (⊥ c)", "relative_intensity": 100, "raman_active": false, "kinetic_energy": "O 80%, Co 20%"}, {"frequency_cm-1": 319, "symmetry": "Eg", "relative_intensity": null, "raman_active": true, "kinetic_energy": "O 81%, Co 19%"}, {"frequency_cm-1": 337, "symmetry": "A2u (∥ c)", "relative_intensity": 21, "raman_active": false, "kinetic_energy": "O 83%"}, {"frequency_cm-1": 404, "symmetry": "A1g", "relative_intensity": null, "raman_active": true, "kinetic_energy": "O 90%"}, {"frequency_cm-1": 505, "symmetry": "Eg", "relative_intensity": null, "raman_active": true, "kinetic_energy": "O 93%", "motion": "stretches Co–O"}, {"frequency_cm-1": 506, "symmetry": "Eu (⊥ c)", "relative_intensity": 61, "raman_active": false, "kinetic_energy": "O 93%", "motion": "stretches Co–O"}]}, "structure": {"cell": {"a": 4.013, "c": 22.365}, "sites": [["Sr", "2a", 0, 0, 0], ["Sr", "4e", 0, 0, 0.1505], ["Co", "4e", 0, 0, 0.4249], ["O", "8g", 0, 0.5, 0.0768], ["Cl", "4e", 0, 0, 0.2973]], "relaxed_in": "r²SCAN+U (U = 2.3 eV on Co)", "starting_structure": "a calculated one from the Materials Project"}, "ground_state": {"method": "r²SCAN+U", "program": "dft", "energy_above_hull_meV_per_atom": 26, "magnetic_order": "antiferromagnetic"}, "notes_on_the_results": {"notes": ["The field's k-mesh was a little too coarse. So HSE06's response is corrected by half of the change that PBEsol+U shows from that mesh to a converged one, since HSE06's electronic permittivity changed by about that share in our tests. Uncorrected, the mean electronic permittivity is 3.85. In our tests HSE06's electronic permittivity was 5% below the measured one in MnO, and 7 to 25% below PBEsol+U's in four oxides.", "The Born charges, as means over directions and each element's atoms, are 2.47 for Sr, 2.23 for Co, −2.29 for O and −1.36 for Cl. A line's dipole needn't follow from the mean Born charges, since their principal values run from 0.90 to 2.89 for Co and from −3.20 to −1.56 for O."]}, "run_times": {"this_property": ["r²SCAN+U finite-difference Γ-point phonons with their ground state (22 atoms, 48 k-points, spin-polarised): 10 min on 16 vCPUs (AMD EPYC).", "r²SCAN+U single point with Berry-phase polarisation, 15 runs (22 atoms, 5×5×5 k-mesh, spin-polarised): 16 s to 2.0 min each on 16 vCPUs (AMD EPYC), summing to 15 min.", "HSE06 single point (22 atoms, 15 k-points, spin-polarised): 16 min on 16 vCPUs (AMD EPYC).", "HSE06 DFPT permittivity and Born charges with their ground state, with its SCF unconverged (22 atoms, 15 k-points, spin-polarised): 94 s on 32 vCPUs (AMD EPYC).", "HSE06 DFPT permittivity and Born charges with their ground state (22 atoms, 15 k-points, spin-polarised): 92 min on 32 vCPUs (AMD EPYC).", "PBEsol+U single point, 4 runs (22 atoms, spin-polarised): from 9 s (24 k-points, light settings) to 16 s (32 k-points) on 4 vCPUs (AMD EPYC), summing to 50 s.", "PBEsol+U single point (22 atoms, 100 k-points, spin-polarised): 15 s on 16 vCPUs (AMD EPYC).", "PBEsol+U search for the lowest filling of the orbitals, 2 runs (22 atoms, 9 k-points, spin-polarised, light settings): 7 s to 3.3 min each on 4 vCPUs (AMD EPYC).", "PBEsol+U single point with band energies, 2 runs (22 atoms, 100 k-points, spin-polarised): 20 s (bands at 31 k-points) and 22 s (bands at 50 k-points) on 16 vCPUs (AMD EPYC).", "PBEsol+U DFPT permittivity and Born charges with their ground state, 2 runs (22 atoms, spin-polarised): 99 s (15 k-points) and 7.1 min (48 k-points, 192-point k-mesh for the field's response in a reduced basis) on 16 vCPUs (AMD EPYC).", "Together these used 64 vCPU-hours."]}}